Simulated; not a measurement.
{"property": "binding of a point defect to a dislocation", "host": "AlAs", "host_structure": "zinc-blende", "dislocation": "30° Shockley partial", "burgers_vector": "1/6⟨112⟩, 2.32 Å long", "line": "⟨110⟩", "glide_plane": "{111}", "core": "As core", "form": "glide set, with its core atoms paired along the line", "defect": "Sn in place of Al", "series": ["Substitutes for Al, and its vacancy, at the 30° Shockley partial (As core) in AlAs, by defect", "Sn in place of Al at the dislocations of AlAs, by dislocation"], "definition": "The defect's energy in the perfect crystal less that at its best place found at the core, each over the same cell without it, so that a positive value means attraction. The defect is defined by the atoms added and removed, and may take any shape. The main value has the Fermi level at the middle of each method's own gap, and on each side the charge that HSE06 makes stable there, among those found. The cores' own bands keep their filling.", "cell": "A periodic cell of 576 atoms, 16.1 Å long along the line, has two straight dislocations of opposite sign, joined by a ribbon of intrinsic stacking fault. Each lies 19 Å from the nearest other, and the cell was strained to cancel its mean stress, except along the line. The two cores are chemically unlike, and can carry opposite charges, which shifts each one's electrostatic potential. One dislocation takes the defect.", "method": "Plane-wave PAW DFT in our DFT code, at 0 K, with no vibrations or spin–orbit coupling. Every run has a cutoff of 330 eV (the middle of its fade, and below the program's default for many elements), with our DFT code's larger frozen core for As, and Gaussian smearing of 0.01 eV. r²SCAN relaxed the structures, at its own lattice. The values in HSE06 and a dielectric-dependent r²SCAN hybrid (12.1% exact exchange, which is 1/ε∞ in r²SCAN) are single points on those. Each supercell's energy follows our DFT code's search for lower electronic states, magnetic ones included. The reference is a perfect supercell of 576 atoms with the same length along the line. Forces are under 0.02 eV/Å, at the k-point (¼, ¼, ¼). Charged cells have Kumagai and Oba's correction, with r²SCAN's static permittivity (a mean of 10.3), and the two cells are aligned by the potential at the atoms farthest from the cores. A charge counts only where our own test finds its carriers bound to the defect, and not spread through the cell or along a core. A carrier that only a hybrid's own relaxation would trap is missed.", "search": "At the core the learned potential PET-MAD made 67 relaxations, from unlike sites and from random leaps. At each charge of the main search another learned potential relaxed 47 starts. DFT relaxed 40 structures: the lowest of those and some sites picked for their strain or bonding, and at other charges its own lowest and some with a bond opened, and some for their likeness to the crystal's best. The perfect crystal was searched likewise, with 7 in DFT.", "known_errors": "This kind of calculation missed its small check against measurements. In Si, r²SCAN binds neutral O 44% and neutral B 90% more strongly than measured, and neutral Au 53% more weakly, though measurements average over sites. A weaker check of sites, mostly against images of nitride alloys, passed with 9 of 10: in eight cases in GaN, AlN and diamond (four from one experiment) r²SCAN puts the solute on the observed side of the core, as its size alone would, and in GaN it picks the dislocation that gathers more Al, but not the one that gathers more Mg. Binding energies in other hosts, and the charge levels, are unchecked. In 15 repeats, a cell with 1.8 times the atoms changed r²SCAN's binding by 0.025 eV (3%) on average, and by up to 0.08 eV (20%) for a charged dopant in GaAs. In 5, a longer line changed it by 0.016 eV (1%) on average. In 29 random cases, two searches from different seeds, one twice as wide and neither with exchanges of atoms, gave main values within 0.05 eV in 25. For a vacancy and an interstitial in SiC they differed by 0.6 and 0.7 eV (19 and 66%). In 6 cases the energy at some charge differed by over 0.1 eV, so the other charges and the levels are less sure. On 67 bindings in 14 semiconductors, r²SCAN in VASP differed by 0.024 eV (2%) on average, and at most by 0.18 eV (43%), for Cu in InP. That leaves out five in which VASP ended in another spin state, and those in which it gave no value. In 58 tests of r²SCAN, PBEsol and RPBE on small cells, these settings gave forces within 0.5% of those at 600 eV with the default cores.", "doubts": ["A charged defect's binding here includes the electrostatic potential of a charged line, which depends on the distance to the other core, and in a real crystal on its screening.", "Some of these results are doubtful; see the notes after them."], "charge": {"at_the_core": -1, "in_the_perfect_crystal": 1}, "binding_energy_eV": {"r²SCAN": 0.29, "HSE06": -0.01, "dielectric-dependent r²SCAN hybrid": 0.18}, "agreement": "At least one is within 0.03 eV of zero, so the sign is unsure. They span 0.30 eV, or 188% of their mean size.", "by_charge": {"+1": {"r²SCAN at the core": "4 As at 2.61–2.63 Å, 0.0 μB", "r²SCAN in the perfect crystal": "4 As at 2.60 Å, 0.0 μB", "binding_eV": {"r²SCAN": -0.06, "HSE06": -0.07}}, "0": {"r²SCAN at the core": "4 As at 2.60–2.67 Å, 1.0 μB", "r²SCAN in the perfect crystal": "4 As at 2.67–2.68 Å, 1.0 μB", "binding_eV": {"r²SCAN": 0.84}}, "−1": {"r²SCAN at the core": "4 As at 2.56–2.66 Å, 0.0 μB", "r²SCAN in the perfect crystal": "3 As + 3 Al at 2.62–3.12 Å, 0.0 μB, and metastable, as freeing carriers to a band gains 0.22 eV"}, "−2": {"r²SCAN at the core": "5 As at 2.65–3.10 Å, 1.0 μB, but not stable while the clean core is neutral, so the core itself may hold these carriers", "r²SCAN in the perfect crystal": "not calculated"}, "−3": {"r²SCAN at the core": "5 As at 2.66–3.02 Å, 0.0 μB, but not stable while the clean core is neutral, so the core itself may hold these carriers", "r²SCAN in the perfect crystal": "not calculated"}}, "charge_levels": {"about": "Transitions between the charges that count, in eV above the perfect crystal's valence edge, so with no shallow, hydrogen-like ones. HSE06 has only the charges that r²SCAN makes stable, or nearly so, in or near its gap, at the core or in the crystal. The core's are given only within the window in which the clean core stays neutral, as judged by the clean array's bands and by opening a bond to trap two carriers.", "r²SCAN": {"crystal's_gap": 1.81, "in_the_perfect_crystal": "none found", "window": [0.69, 1.05], "at_the_core": {"+1/−1": 0.73}, "binding_eV_with_the_Fermi_level_at_the_window's_ends": [-0.06, 0.58]}, "HSE06": {"crystal's_gap": 2.09, "in_the_perfect_crystal": "none found", "window": [0.68, 1.34], "at_the_core": {"+1/−1": 1.01}, "binding_eV_with_the_Fermi_level_at_the_window's_ends": [-0.07, 0.58]}}, "by_place": {"about": "r²SCAN's binding at each unlike place that it relaxed, with the charge +1 there and in the perfect crystal. It leaves out 1 where the defect didn't hold that charge or the other dislocation changed, which may be lower.", "columns": ["x from the core's middle (Å)", "y", "the clean site's volume (% over the crystal's)", "nearest atoms", "binding (eV)"], "rows": [[-8.9, 10.0, 0.1, "4 As at 2.60–2.61 Å", 0.03, "between the dislocations"], [-3.2, 3.4, 0.3, "4 As at 2.61–2.63 Å", -0.06], [-3.2, 3.4, 0.0, "4 As at 2.61–2.64 Å", -0.07], [0.4, 3.3, 3.2, "4 As at 2.58–2.68 Å", -0.08], [0.4, 3.3, 5.1, "4 As at 2.59–2.69 Å", -0.1], [1.0, -6.6, -2.7, "4 As at 2.56–2.60 Å", -0.14], [-2.3, 0.1, 7.2, "4 As at 2.62–2.67 Å", -0.15], [1.9, 0.1, 7.8, "4 As at 2.62–2.68 Å", -0.16], [2.0, 0.1, -0.8, "4 As at 2.58–2.62 Å", -0.21]]}, "structures_in_r²SCAN": {"about": "Of the main states. Atoms are given in Å from the guest, with z along the line, and at the core y normal to {111}. The crystal's nearest neighbours are 2.46 Å apart. A Löwdin charge depends on its basis, and suits only a comparison of the two places.", "clean_core": {"period_ang": 8.03, "in_8.03_ang_of_line": {"rings_of_3_4_5_or_7_atoms": {"5": 3}, "atoms_without_their_four_usual_neighbours": {"As bonded to 3 Al and 1 As": 2}}, "shortest_and_longest_bonds_ang": {"Al–As": [2.41, 2.55], "As–As": [2.53, 2.53]}, "least_and_greatest_bond_angle_deg": [91, 125]}, "at_the_core": {"ang_from_the_core's_middle": 1.8, "side": "level with its middle", "clean_site's_Voronoi_volume_percent_over_the_crystal's": -0.8, "clean_site's_neighbours": {"As": 4}, "electron's_potential_energy_at_the_clean_site_over_the_far_atoms'_eV": -0.19, "nearest_atoms": "4 As at 2.56–2.66 Å", "ang_off_its_site": 0.22, "host_atoms_that_moved_over_0.3_bonds": 2, "Lowdin_charge_e": 0.51, "moment_added_to_the_cell_muB": 0.0, "charge_correction_eV": 0.07, "atoms": ["Sn 0.00 0.00 0.00", "As -2.02 -0.94 1.25", "As 1.28 -0.82 -2.14", "As -0.18 2.59 -0.45", "As 1.36 -0.81 2.14", "Al -2.04 -3.26 0.50", "Al -1.45 3.27 1.53", "Al 1.37 -3.27 -1.85", "Al 2.20 3.34 -0.32", "Al 0.00 -0.01 4.07", "Al 3.63 0.07 1.97", "Al 3.57 0.08 -2.08", "Al 0.04 0.04 -4.15", "Al 1.40 -3.28 2.20", "Al -4.14 0.08 0.82", "As -0.20 2.42 3.57", "Al -1.43 3.28 -2.57", "As -0.95 -3.99 -1.63"]}, "in_the_perfect_crystal": {"nearest_atoms": "4 As at 2.60 Å", "ang_off_its_site": 0.0, "host_atoms_that_moved_over_0.3_bonds": 0, "Lowdin_charge_e": 0.52, "moment_added_to_the_cell_muB": 0.0, "charge_correction_eV": 0.07, "atoms": ["Sn 0.00 0.00 0.00", "As 1.23 -0.87 -2.12", "As 1.23 -0.87 2.12", "As -2.45 -0.87 0.00", "As 0.00 2.60 0.00", "Al -0.02 0.02 -4.07", "Al -0.02 0.02 4.07", "Al -1.19 3.31 -2.05", "Al 3.54 0.02 -2.02", "Al -3.52 0.02 -2.05", "Al -3.52 0.02 2.05", "Al 3.54 0.02 2.02", "Al -1.19 3.31 2.05", "Al 1.17 -3.34 2.02", "Al 1.17 -3.34 -2.02", "Al -2.33 -3.34 0.00", "Al 2.38 3.31 0.00"]}}, "notes_on_the_results": {"doubts": ["Atoms over two bonds from the defect moved by up to 1.5 Å, so the core has shifted or been rebuilt, and the value holds for one defect in each 16 Å of line."]}, "run_times": ["r²SCAN relaxation of the host alone in the dipole's cell, with a search for lower electronic states, in our DFT code (576 atoms): 28 s on one H100.", "a search of a defect's sites and shapes, with the learned potential PET-MAD, 2 runs (576 atoms): 227 to 234 s each on 16 vCPUs (AMD EPYC).", "r²SCAN relaxation of the defect in the dipole's cell, with a search for lower electronic states, in our DFT code, 39 runs (576 atoms): 27 to 78 s each on one H100.", "relaxations with a learned potential, and not DFT, 8 runs (576 atoms): 4 to 18 s each on one shared H100.", "r²SCAN relaxation of the defect in the dipole's cell, with a search for lower electronic states, in our DFT code (576 atoms): 1,142 s on 32 vCPUs (AMD EPYC 9755).", "r²SCAN relaxation of the host after the guest has left, in the dipole's cell, with a search for lower electronic states, in our DFT code, 6 runs (576 atoms): 33 to 51 s each on one H100.", "HSE06 single point of the defect in the dipole's cell, with a search for lower electronic states, in our DFT code, 4 runs (576 atoms): 48 to 53 s each on one H100.", "HSE06 single point of the host alone in the dipole's cell, with a search for lower electronic states, in our DFT code (576 atoms): 48 s on one H100.", "r²SCAN relaxation of carriers that the clean core traps, in the dipole's cell, with a search for lower electronic states, in our DFT code, 2 runs (576 atoms): 32 to 42 s each on one H100.", "HSE06 single point of carriers that the clean core traps, in the dipole's cell, with a search for lower electronic states, in our DFT code (576 atoms): 60 s on one H100.", "dielectric-dependent r²SCAN hybrid single point of the defect in the dipole's cell, with a search for lower electronic states, in our DFT code (576 atoms): 72 s on one H100.", "dielectric-dependent r²SCAN hybrid single point of the host alone in the dipole's cell, with a search for lower electronic states, in our DFT code (576 atoms): 67 s on one H100.", "r²SCAN relaxation of the host alone in the perfect supercell, with a search for lower electronic states, in our DFT code (576 atoms): 24 s on one H100.", "r²SCAN relaxation of the defect in the perfect supercell, with a search for lower electronic states, in our DFT code, 7 runs (576 atoms): 28 to 77 s each on one H100.", "HSE06 single point of the defect in the perfect supercell, with a search for lower electronic states, in our DFT code, 3 runs (576 atoms): 49 to 55 s each on one H100.", "HSE06 single point of the host alone in the perfect supercell, with a search for lower electronic states, in our DFT code (576 atoms): 50 s on one H100.", "dielectric-dependent r²SCAN hybrid single point of the defect in the perfect supercell, with a search for lower electronic states, in our DFT code (576 atoms): 70 s on one H100.", "dielectric-dependent r²SCAN hybrid single point of the host alone in the perfect supercell, with a search for lower electronic states, in our DFT code (576 atoms): 72 s on one H100."]}